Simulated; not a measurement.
{"formula": "Ca5MgSe6", "space_group": "C2/m", "property": "relaxed structure and formation energy", "method": {"name": "r²SCAN+rVV10", "program": "dft", "known_error": "On compounds with a large volume per atom in our tests, it missed measured formation enthalpies by 0.06 eV per atom and volumes by 1.7% on average. Its competing phases and elements may have used any of our builds. Put on one zero, their energies agreed within 0.13 meV per atom in nine of ten, but about one magnetic run in fifty ended in another state."}, "notes": ["A learned potential took the relaxation's first steps, and DFT finished it. No distortion of lower symmetry was looked for, except any that an order of spins or orbitals brings, so the crystal may be unstable against one.", "The hull is built from a list of measured and predicted phases of these elements, in the same method. Most of those were relaxed by a learned potential and then loosely by DFT, which in a few left the potential's cell as it was.", "A label such as Ca1 counts that element's sites, in the structure's order.", "The formation energy is relative to fcc Ca, hcp Mg and trigonal Se.", "Our list of phases has no other structure of this formula, so none was compared.", "The gap in r²SCAN+rVV10 is typically 20 to 30% too narrow, by our tests."], "values": {"formation_energy_eV_per_atom": -2.174, "energy_above_hull_meV_per_atom": 19, "cohesive_energy_eV_per_atom": 4.6, "band_gap_eV": 2.57, "gap_is_direct": false, "least_direct_gap_eV": 3.22, "density_g_per_cm3": 3.89, "volume_Å3_per_atom": 24.87, "magnetic_order": "none", "dimensions_of_bonding": 3, "is_polar": false, "nearest_neighbours_Å": {"Mg–Se": 2.82, "Ca–Se": 2.91}, "neighbours": {"Ca1": "6 Se (4 at 2.91 and 2 at 3.01 Å) [CaSe₆ octahedron, angles 87 to 93°]", "Ca2": "6 Se (2 at 2.91, 2 at 2.93 and 2 at 2.99 Å) [CaSe₆ octahedron]", "Ca3": "6 Se (2 at 2.92 and 4 at 2.93 Å) [CaSe₆ octahedron]", "Mg": "6 Se (2 at 2.82 and 4 at 2.83 Å) [MgSe₆ octahedron]", "Se1": "1 Mg at 2.82 Å and 5 Ca (2 at 2.92, 2 at 2.93 and 1 at 3.01 Å)", "Se2": "1 Mg at 2.83 Å and 5 Ca (2 at 2.91, 2 at 2.93 and 1 at 2.99 Å)"}, "lowest_mixture_of_other_formulas": [{"formula": "CaSe", "space_group": "Fm-3m", "share_of_atoms": 0.833, "formation_energy_eV_per_atom": -2.337, "structure_is_from": "the Materials Project"}, {"formula": "MgSe", "space_group": "Fm-3m", "share_of_atoms": 0.167, "formation_energy_eV_per_atom": -1.473, "structure_is_from": "the Materials Project"}], "energy_above_that_mixture_meV_per_atom": 19}, "structure": {"cell": {"a": 7.151, "b": 12.388, "c": 7.148, "beta": 109.49}, "sites": [["Ca", "2a", 0, 0, 0], ["Ca", "4g", 0, 0.3319, 0], ["Ca", "4h", 0, 0.1663, 0.5], ["Mg", "2d", 0, 0.5, 0.5], ["Se", "4i", 0.2591, 0, 0.7428], ["Se", "8j", 0.2426, 0.3386, 0.7437]], "relaxed_in": "r²SCAN+rVV10", "before_relaxation": {"source": "a calculated one from the Alexandria database", "space_group": "C2/m", "cell": {"a": 7.218, "b": 12.508, "c": 7.217, "beta": 109.46}, "sites": [["Ca", "2a", 0, 0, 0], ["Ca", "4g", 0, 0.3322, 0], ["Ca", "4h", 0, 0.1663, 0.5], ["Mg", "2d", 0, 0.5, 0.5], ["Se", "4i", 0.2592, 0, 0.7423], ["Se", "8j", 0.2427, 0.3386, 0.744]]}}, "notes_on_the_results": {"notes": ["Through their 6 Se, Ca1 and Ca2 each share edges with 10 Ca and 2 Mg, and corners with 4 Ca (Ca–Se–Ca 176 to 177°) and 2 Mg. Through its 6 Se, Ca3 shares edges with 9 Ca and 3 Mg, and corners with 6 Ca (Ca–Se–Ca 176 to 177°). Through its 6 Se, Mg shares edges with 12 Ca, and corners with 6 Ca.", "The relaxed crystal is itself among the listed phases, one from Alexandria.", "No moments survive from a start with parallel spins.", "The band gap is indirect, from Γ to the zone-boundary point k = (0.5, 0.5, −0.5). The least direct gap lies at a point near k = (0, 0.85, 0). Here k is in the reciprocal axes of the conventional cell."]}, "run_times": {"relaxation_and_ground_state": ["The learned potential PET-MAD, first guess at the structure, which DFT may not use (12 atoms): 12 s on 4 vCPUs (AMD EPYC).", "r²SCAN+rVV10 single point (12 atoms, 36 k-points, spin-polarised): 25 s on 4 vCPUs (AMD EPYC).", "r²SCAN+rVV10 single point (12 atoms, 135 k-points): 10 s on 16 vCPUs (AMD EPYC).", "r²SCAN+rVV10 relaxation (12 atoms, 36 k-points, 4 steps): 9 s on 16 vCPUs (AMD EPYC).", "r²SCAN+rVV10 single point with band energies, 2 runs (12 atoms, 36 k-points): 6 s (bands at 33 k-points) and 11 s (bands at 79 k-points) on 16 vCPUs (AMD EPYC).", "r²SCAN+rVV10 single point with band energies (12 atoms, 36 k-points, bands at 8 k-points): 16 s on 4 vCPUs (AMD EPYC).", "Together these used 13 vCPU-minutes."]}}